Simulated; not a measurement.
{"formula": "BN", "crystal": "cubic BN", "space_group": "F-43m", "property": "how much a point defect lowers the lattice thermal conductivity", "of": {"defect": "As on B's site", "site": "4a (0, 0, 0)", "charge": 1, "unpaired_electrons": 1, "guest's_distance_from_that_site_in_r²SCAN_Å": 0.2, "masses_amu": {"As": 74.9, "B": 10.8}, "1e20_per_cm3_as_percent_of_the_atoms": 0.059}, "series": ["Defects on B's site in cubic BN, at a charge of +1, as scatterers of heat", "As on B's site in cubic BN, at each charge, as a scatterer of heat", "As on B's site in different crystals, at a charge of +1, as a scatterer of heat"], "method": {"programs": "VASP 6.6.1 for the forces, phono3py 4.13 for three-phonon scattering and the Boltzmann equation, FourPhonon 1.3 for four-phonon scattering, and our own scripts for the sum over the three lowest branches, isotope scattering (by Tamura's formula), relaxations, force constants and T-matrix", "steps": ["The defect's spin and starting structure were taken from a separate search of ours in VASP, among several structures. By that search's energies in r²SCAN, set against HSE06's band edges, this is its stable charge for Fermi levels from 3.98 to 4.43 eV above the valence-band top, in a gap of 5.79 eV.", "It was relaxed in r²SCAN in supercells of 64 and 216 sites, and from r²SCAN's structure in HSE06 and in PBEsol in 64, each at that method's own lattice constants, in a uniform background charge, with its spin held. Since one k-point can distort a defect in the small supercell, r²SCAN relaxed it there with 4 symmetric ones, and the force that one alone then leaves was taken out of the other two methods' relaxations. Its distances and stretching constants are given for the large supercell in r²SCAN, and for the small one in the other two. ", "In each of those, force constants were calculated for the guest and its first neighbours, and for any far-moved or spin-bearing atoms and their neighbours, by moves of ±0.02 Å, with symmetry used for equivalent atoms. In r²SCAN's small supercell that was done for the nearest 17 atoms, out to about the second neighbours, and every method takes the outer ones' part from there. HSE06 and PBEsol take the change from the small supercell to the large one from r²SCAN. Further out, to about 7 Å, the change in the force constants comes from the defect's strain and the pure crystal's third-order constants.", "Each phonon's rate of scattering is the T-matrix's, which holds to all orders for one defect in an endless crystal (after Mingo and others, 2010). It's averaged over the defect's orientations, multiplied by the concentration, and added to the phonon's other rates. A rate that is given for a frequency is a weighted mean over the phonons within about 12% of it, each scaled to it as the fourth power (or within about 20% and as the square, for the pure crystal's). So near a sharp resonance it can be far from the rate at that very frequency. Mass and bonds interfere, so their separate parts don't add up to the whole. A resonance here is a frequency at which one scattering channel's phase shift rises through an odd multiple of π/2, where that channel scatters as strongly as it can. It may be sharp or very broad, and is counted only if the shift goes on by at least 0.1π before it falls back. The shifts are found with the crystal's spectrum smoothed over about 0.2% of its highest frequency, so a resonance that needs a sharper feature of that spectrum, such as a flat band's edge, isn't counted. In 200 tests on coarser grids of frequencies and wavevectors, 96% gave the same result within 3%. In the others the lowest resonance moved by up to 60%, or was found on only one grid.", "The pure crystal was relaxed in each method, at 0 K and with no thermal expansion. HSE06's was relaxed in r²SCAN with the hybrid's change in the forces and stress added, as found in a supercell of 64 atoms.", "Its harmonic force constants come from moving each atom by ±0.02 Å, in r²SCAN in a supercell of 216 atoms. HSE06's and PBEsol's are those, plus the method's own difference from r²SCAN in 64 atoms. Each supercell has one k-point, away from Γ, and a cutoff of 420 eV. The dipoles' long-range part has VASP's Born charges in PBEsol, and the electronic permittivity in r²SCAN from our DFT code. It's multiplied by 0.97 in HSE06 and 0.83 in PBEsol, as fitted to their distant force constants.", "Its third- and fourth-order constants were fitted to the forces in small, randomly shaken supercells, in r²SCAN and in PBEsol. HSE06 has no fit of its own. It takes r²SCAN's, with the third order multiplied by 1.06, the ratio of the two methods' cubic forces in one shaken supercell.", "The conductivity is the lattice's alone, with three-phonon, four-phonon and natural isotope scattering, and is a mean over directions unless one is named. Relaxation times were summed over a mesh of 29,791 wavevectors, except in the three lowest branches, which our own script summed over 6,000 distinct ones that crowd towards Γ. There the three- and four-phonon rates are interpolated, with the three-phonon ones near Γ calculated on meshes two and four times as fine. For longer waves than were calculated, both are taken to fall as the square of the frequency. What the full solution of the Boltzmann equation adds to the relaxation times' result was taken from a mesh of 9,261 wavevectors, and the tunnelling between branches was added."], "known_error": "This method missed our pass mark against measurements at 300 K. For 11 impurities that give few free carriers, r²SCAN's added thermal resistivity is typically off by a factor of 1.6, either way, where the mark was 1.5. The worst three are off by 2.5 to 3, and the conductivity itself typically by 22%. Of 21 pairs of their samples that differ clearly, 15 are in the right order. A twelfth impurity gave no result. It's much worse for dopants that give free carriers. For five in Si, 3C-SiC and GaN, the measured added resistivity is typically four times r²SCAN's, and can be far more, probably because the carriers' own scattering is left out. So these values aren't those of a crystal with that many free carriers. The change in the force constants is cut off beyond the nearest atoms, in every method alike. Against r²SCAN's own forces for a frozen sound wave, on ten dopants, that put the bonds' part of the scattering off by about 10% in the middle of the acoustic band, and by a typical factor of 1.5 (2.7 at worst) at the lowest frequencies tested, either way. Against published calculations of 12 defects, r²SCAN's added resistivity is within 40% for nine. For three shallow dopants it's about two to four times smaller than theirs, which we haven't explained."}, "results": {"r²SCAN": {"mean_conductivity_at_300_K_without_free_carriers_W_per_m_K": {"pure": 788, "1e17 per cm³": 784, "1e18 per cm³": 751, "1e19 per cm³": 596, "1e20 per cm³": 286, "1e21 per cm³": 87.1}, "defects_per_cm3_that_lower_it_by": {"a tenth": 2.6e+18, "half": 4.6e+19}, "with_1e20_defects_per_cm3": {"fall_at_300_K_percent": 64, "added_thermal_resistivity_at_300_K_m_K_per_kW": 2.2, "conductivity_at_300_K_with_part_of_the_scattering_W_per_m_K": {"the change of mass alone": 336, "the change of the bonds alone": 431}, "other_conductivities_W_per_m_K": {"at 200 K": {"pure": 1530, "with_defects": 422}, "at 400 K": {"pure": 588, "with_defects": 258}, "at 600 K": {"pure": 414, "with_defects": 225}, "with boundaries that limit free paths to 20 nm, at 300 K": {"pure": 67.5, "with_defects": 53.3}, "with boundaries that limit free paths to 100 nm, at 300 K": {"pure": 216, "with_defects": 119}, "with boundaries that limit free paths to 1000 nm, at 300 K": {"pure": 535, "with_defects": 193}}, "below_which_half_of_the_heat_is_carried_by_relaxation_times_at_300_K": {"frequency_THz": {"pure": 11}, "free_path_nm": {"pure": 270}}, "mean_scattering_rates_of_phonons_at_300_K_per_ns": {"3 THz": {"by_the_defects": 0.95, "by_their_mass_alone": 0.75, "by_their_bonds_alone": 0.16, "in_the_pure_crystal": 5.4}, "4 THz": {"by_the_defects": 3.9, "by_their_mass_alone": 3.1, "by_their_bonds_alone": 0.54, "in_the_pure_crystal": 9.0}, "6 THz": {"by_the_defects": 61, "by_their_mass_alone": 41, "by_their_bonds_alone": 3.3, "in_the_pure_crystal": 19}, "8 THz": {"by_the_defects": 610, "by_their_mass_alone": 500, "by_their_bonds_alone": 14, "in_the_pure_crystal": 27}, "12 THz": {"by_the_defects": 120, "by_their_mass_alone": 100, "by_their_bonds_alone": 110, "in_the_pure_crystal": 39}, "16 THz": {"by_the_defects": 130, "by_their_mass_alone": 63, "by_their_bonds_alone": 110, "in_the_pure_crystal": 69}}}, "lowest_resonance": {"frequency_THz": 7.8}, "the_guest's_neighbours": [{"to": "3 N", "distance_Å": 1.78, "stretching_constant_eV_per_Å2": 19.2}, {"to": "1 N", "distance_Å": 1.83, "stretching_constant_eV_per_Å2": 14.8}], "B's_neighbours_in_the_pure_crystal": [{"to": "4 N", "distance_Å": 1.56, "stretching_constant_eV_per_Å2": 9.3}], "principal_stiffnesses_against_moving_that_atom_alone_eV_per_Å2": {"As": [32.7, 47.3, 47.3], "B in the pure crystal": [33.1, 33.1, 33.1]}}, "HSE06": {"mean_conductivity_at_300_K_without_free_carriers_W_per_m_K": {"pure": 879, "1e17 per cm³": 873, "1e18 per cm³": 833, "1e19 per cm³": 654, "1e20 per cm³": 314, "1e21 per cm³": 97.3}, "defects_per_cm3_that_lower_it_by": {"a tenth": 2.3e+18, "half": 4.4e+19}, "with_1e20_defects_per_cm3": {"fall_at_300_K_percent": 64, "added_thermal_resistivity_at_300_K_m_K_per_kW": 2.0, "conductivity_at_300_K_with_part_of_the_scattering_W_per_m_K": {"the change of mass alone": 360, "the change of the bonds alone": 489}, "other_conductivities_W_per_m_K": {"at 200 K": {"pure": 1720, "with_defects": 467}, "at 400 K": {"pure": 651, "with_defects": 282}, "at 600 K": {"pure": 460, "with_defects": 247}, "with boundaries that limit free paths to 20 nm, at 300 K": {"pure": 69.4, "with_defects": 55.2}, "with boundaries that limit free paths to 100 nm, at 300 K": {"pure": 226, "with_defects": 126}, "with boundaries that limit free paths to 1000 nm, at 300 K": {"pure": 579, "with_defects": 206}}, "below_which_half_of_the_heat_is_carried_by_relaxation_times_at_300_K": {"frequency_THz": {"pure": 11}, "free_path_nm": {"pure": 310}}, "mean_scattering_rates_of_phonons_at_300_K_per_ns": {"3 THz": {"by_the_defects": 0.89, "by_their_mass_alone": 0.71, "by_their_bonds_alone": 0.14, "in_the_pure_crystal": 4.7}, "4 THz": {"by_the_defects": 3.6, "by_their_mass_alone": 2.9, "by_their_bonds_alone": 0.48, "in_the_pure_crystal": 8.4}, "6 THz": {"by_the_defects": 54, "by_their_mass_alone": 36, "by_their_bonds_alone": 2.8, "in_the_pure_crystal": 16}, "8 THz": {"by_the_defects": 610, "by_their_mass_alone": 460, "by_their_bonds_alone": 12, "in_the_pure_crystal": 23}, "12 THz": {"by_the_defects": 120, "by_their_mass_alone": 110, "by_their_bonds_alone": 98, "in_the_pure_crystal": 35}, "16 THz": {"by_the_defects": 120, "by_their_mass_alone": 65, "by_their_bonds_alone": 100, "in_the_pure_crystal": 65}}}, "lowest_resonance": {"frequency_THz": 7.9}, "the_guest's_neighbours": [{"to": "3 N", "distance_Å": 1.76, "stretching_constant_eV_per_Å2": 22.1}, {"to": "1 N", "distance_Å": 1.83, "stretching_constant_eV_per_Å2": 15.3}], "B's_neighbours_in_the_pure_crystal": [{"to": "4 N", "distance_Å": 1.56, "stretching_constant_eV_per_Å2": 10.5}], "principal_stiffnesses_against_moving_that_atom_alone_eV_per_Å2": {"As": [34.2, 49.7, 49.7], "B in the pure crystal": [34.8, 34.8, 34.8]}}, "PBEsol": {"mean_conductivity_at_300_K_without_free_carriers_W_per_m_K": {"pure": 844, "1e17 per cm³": 839, "1e18 per cm³": 801, "1e19 per cm³": 630, "1e20 per cm³": 299, "1e21 per cm³": 91.5}, "defects_per_cm3_that_lower_it_by": {"a tenth": 2.4e+18, "half": 4.3e+19}, "with_1e20_defects_per_cm3": {"fall_at_300_K_percent": 65, "added_thermal_resistivity_at_300_K_m_K_per_kW": 2.2, "conductivity_at_300_K_with_part_of_the_scattering_W_per_m_K": {"the change of mass alone": 349, "the change of the bonds alone": 442}, "other_conductivities_W_per_m_K": {"at 200 K": {"pure": 1640, "with_defects": 441}, "at 400 K": {"pure": 626, "with_defects": 269}, "at 600 K": {"pure": 436, "with_defects": 234}, "with boundaries that limit free paths to 20 nm, at 300 K": {"pure": 69.5, "with_defects": 55.0}, "with boundaries that limit free paths to 100 nm, at 300 K": {"pure": 225, "with_defects": 124}, "with boundaries that limit free paths to 1000 nm, at 300 K": {"pure": 566, "with_defects": 200}}, "below_which_half_of_the_heat_is_carried_by_relaxation_times_at_300_K": {"frequency_THz": {"pure": 11}, "free_path_nm": {"pure": 290}}, "mean_scattering_rates_of_phonons_at_300_K_per_ns": {"3 THz": {"by_the_defects": 1.1, "by_their_mass_alone": 0.8, "by_their_bonds_alone": 0.19, "in_the_pure_crystal": 5.2}, "4 THz": {"by_the_defects": 4.5, "by_their_mass_alone": 3.3, "by_their_bonds_alone": 0.65, "in_the_pure_crystal": 9.2}, "6 THz": {"by_the_defects": 89, "by_their_mass_alone": 45, "by_their_bonds_alone": 4.1, "in_the_pure_crystal": 17}, "8 THz": {"by_the_defects": 520, "by_their_mass_alone": 500, "by_their_bonds_alone": 18, "in_the_pure_crystal": 23}, "12 THz": {"by_the_defects": 110, "by_their_mass_alone": 94, "by_their_bonds_alone": 130, "in_the_pure_crystal": 37}, "16 THz": {"by_the_defects": 130, "by_their_mass_alone": 66, "by_their_bonds_alone": 110, "in_the_pure_crystal": 69}}}, "lowest_resonance": {"frequency_THz": 7.5}, "the_guest's_neighbours": [{"to": "3 N", "distance_Å": 1.78, "stretching_constant_eV_per_Å2": 20.0}, {"to": "1 N", "distance_Å": 1.83, "stretching_constant_eV_per_Å2": 15.0}], "B's_neighbours_in_the_pure_crystal": [{"to": "4 N", "distance_Å": 1.56, "stretching_constant_eV_per_Å2": 10.0}], "principal_stiffnesses_against_moving_that_atom_alone_eV_per_Å2": {"As": [30.7, 45.0, 45.0], "B in the pure crystal": [33.0, 33.0, 33.0]}}}, "agreement": "At 300 K, 1e20 of these defects per cm³ lower the mean conductivity by 64% in r²SCAN, 64% in HSE06 and 65% in PBEsol. So the methods agree closely on the added resistivity, whose largest value is 1.09 times the smallest. Beside that of the B that it replaces, the guest's mean stiffness is 28% higher in r²SCAN, 28% higher in HSE06 and 22% higher in PBEsol. In every method the change of mass alone scatters more than that of the bonds. The lowest resonance is at 7.8 THz in r²SCAN, 7.9 THz in HSE06 and 7.5 THz in PBEsol.", "structure": {"host": {"cell_in_Å": {"r²SCAN": {"a": 3.613}, "HSE06": {"a": 3.597}, "PBEsol": {"a": 3.607}}, "sites_in_r²SCAN": [["B", "4a", 0.0, 0.0, 0.0], ["N", "4c", 0.25, 0.25, 0.25]], "starting_structure": "a measured one from the Crystallography Open Database"}, "the_guest's_place_in_r²SCAN_as_fractions_of_the_cell": [0.968, 0.032, 0.032], "nearby_atoms_in_r²SCAN_in_Å_from_the_guest_with_x_along_a_and_y_in_the_plane_of_a_and_b": [["As", 0.0, 0.0, 0.0], ["N", 1.23, 0.91, 0.91], ["N", -0.91, -1.23, 0.91], ["N", -0.91, 0.91, -1.23], ["N", 1.06, -1.06, -1.06], ["B", -1.74, 1.74, -0.13], ["B", -1.74, -0.13, 1.74], ["B", 0.13, 1.74, 1.74], ["B", 2.01, 1.75, -0.12], ["B", -1.75, -2.01, -0.12], ["B", -1.75, -0.12, -2.01], ["B", 0.12, 1.75, -2.01], ["B", 2.01, -0.12, 1.75], ["B", 0.12, -2.01, 1.75], ["B", 1.95, -1.95, -0.1], ["B", 0.1, -1.95, -1.95], ["B", 1.95, -0.1, -1.95]]}, "notes": {"on all the methods": ["These values are for this defect alone, spread at random, with no clusters or precipitates. The higher concentrations may be far more than the crystal can dissolve.", "A charged defect comes with free carriers or with other defects that balance its charge, and their own scattering is left out, as is any heat that carriers conduct. For a shallow dopant, the free carriers can scatter more than the dopant does.", "The charge's pull on the ions is included only within the supercell. In 16 tests in r²SCAN, carrying it on to 11 Å by Coulomb's law typically raised the added resistivity by about 10% (from −4 to +21%), so it's probably a little low here, unless other charges screen that pull. The rates at the lowest frequencies typically rose by half, and at most nearly threefold, while some others fell. In 56 more tests it moved the lowest resonance by over 10% in about a tenth, and at most by a factor of two.", "Scattering by the defect's spin, or by its hopping between equivalent distortions, is left out.", "Spin–orbit coupling is left out.", "In r²SCAN, the added resistivity at 1e20 per cm³ changes by 1.8% without the finest mesh of wavevectors, by relaxation times, and by 3.5% if the second neighbours' own force constants come from the strain alone.", "In the small supercell, one k-point leaves a force of up to 0.12 eV/Å in r²SCAN on the structure that was relaxed with several. So the defect feels its periodic images strongly there, and the other methods' differences from r²SCAN are less sure.", "The pure crystal's own force constants and scattering rates were calculated once beforehand, in 86 core-hours, which the runs below leave out.", "VASP prints its BRMIX warning once in a charged cell's first, rough run, since that starts from neutral atoms' density. That one is harmless."]}, "run_times": ["r²SCAN relaxation in VASP, 2 runs (64 to 216 atoms): 308 to 823 s each on 32 vCPUs (AMD EPYC, Intel Xeon).", "r²SCAN relaxation in VASP (64 atoms): 46 s on 16 vCPUs (AMD EPYC).", "r²SCAN force constants in VASP (64 atoms): 761 s on 16 vCPUs (AMD EPYC).", "the change in the force constants, and the supercell's stability, 4 runs: 1 to 2 s each on 4 vCPUs (AMD EPYC, Intel Xeon).", "r²SCAN force constants in VASP, 3 runs (216 atoms): 1,393 to 1,986 s each on 32 vCPUs (AMD EPYC, Intel Xeon).", "the T-matrix, and the Boltzmann equation in phono3py, 3 runs: 288 to 499 s each on 16 vCPUs (AMD EPYC, Intel Xeon).", "the scattering's phase shifts, for any resonances, 3 runs: 65 to 108 s each on 16 vCPUs (AMD EPYC, Intel Xeon).", "HSE06 relaxation in VASP (64 atoms): 310 s on 16 vCPUs (AMD EPYC).", "HSE06 single point, with the orbitals' phases, in VASP (64 atoms): 145 s on 16 vCPUs (AMD EPYC).", "HSE06 force constants in VASP (64 atoms): 1,657 s on 16 vCPUs (AMD EPYC).", "PBEsol relaxation in VASP (64 atoms): 82 s on 16 vCPUs (Intel Xeon).", "PBEsol force constants in VASP (64 atoms): 594 s on 16 vCPUs (AMD EPYC)."]}